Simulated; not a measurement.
{"formula": "LaZn9Al2", "space_group": "I4_1/amd", "property": "relaxed structure and formation energy", "method": {"name": "r²SCAN", "program": "dft", "known_error": "On alloys and other crystals with few anions or none in our tests, it missed measured formation enthalpies by 0.05 eV per atom and volumes by 1.5% on average. Its competing phases and elements may have used any of our builds. Put on one zero, their energies agreed within 0.13 meV per atom in nine of ten, but about one magnetic run in fifty ended in another state."}, "notes": ["A learned potential took the relaxation's first steps, and DFT finished it. No distortion of lower symmetry was looked for, except any that an order of spins or orbitals brings, so the crystal may be unstable against one.", "The hull is built from a list of measured and predicted phases of these elements, in the same method. Most of those were relaxed by a learned potential and then loosely by DFT, which in a few left the potential's cell as it was.", "The states at the Fermi level are averaged over about 0.1 eV.", "A label such as Zn1 counts that element's sites, in the structure's order.", "The formation energy is relative to double hcp La, hcp Zn and fcc Al.", "Our list of phases has no other structure of this formula, so none was compared."], "structure": {"origin_choice": 2, "cell": {"a": 10.539, "c": 7.005}, "sites": [["La", "4a", 0, 0.75, 0.125], ["Zn", "4b", 0, 0.25, 0.375], ["Zn", "32i", 0.1225, 0.0432, 0.176], ["Al", "8d", 0, 0, 0.5]], "relaxed_in": "r²SCAN", "before_relaxation": {"source": "a calculated one from the Alexandria database", "space_group": "I4_1/amd", "origin_choice": 2, "cell": {"a": 10.67, "c": 7.093}, "sites": [["La", "4a", 0, 0.75, 0.125], ["Zn", "4b", 0, 0.25, 0.375], ["Zn", "32i", 0.1216, 0.0442, 0.1741], ["Al", "8d", 0, 0, 0.5]]}}, "values": {"formation_energy_eV_per_atom": -0.232, "energy_above_hull_meV_per_atom": 30, "cohesive_energy_eV_per_atom": 2.26, "band_gap_eV": 0.0, "states_at_fermi_level_per_eV_per_atom": 0.21, "unenhanced_sommerfeld_coefficient_mJ_per_K2_per_mol_of_atoms": 0.5, "density_g_per_cm3": 6.67, "volume_Å3_per_atom": 16.21, "magnetic_order": "none", "dimensions_of_bonding": 3, "is_polar": false, "nearest_neighbours_Å": {"Zn–Zn": 2.58, "Zn–Al": 2.61, "La–Zn": 3.3}, "neighbours": {"La": "18 Zn (8 at 3.30, 8 at 3.37 and 2 at 3.50 Å) and 4 Al at 3.72 Å", "Zn1": "4 Al at 2.78 Å, 8 Zn at 2.89 Å and 2 La at 3.50 Å", "Zn2": "8 Zn at 2.58 to 3.06 Å, 2 Al at 2.61 and 2.65 Å and 2 La at 3.30 and 3.37 Å", "Al": "10 Zn (4 at 2.61, 4 at 2.65 and 2 at 2.78 Å) and 2 La at 3.72 Å"}, "lowest_mixture_of_other_formulas": [{"formula": "LaZn13", "space_group": "Fm-3c", "share_of_atoms": 0.742, "formation_energy_eV_per_atom": -0.249, "structure_is_from": "the Materials Project"}, {"formula": "LaZn2Al2", "space_group": "I4/mmm", "share_of_atoms": 0.151, "formation_energy_eV_per_atom": -0.507, "structure_is_from": "the Materials Project"}, {"formula": "Al", "share_of_atoms": 0.106}], "energy_above_that_mixture_meV_per_atom": 30}, "notes_on_the_results": {"notes": ["The relaxed crystal is itself among the listed phases, one from Alexandria.", "No lower state came from starting with parallel spins."]}, "run_times": {"relaxation_and_ground_state": ["The learned potential PET-MAD, first guess at the structure, which DFT may not use (24 atoms): 9 s on 4 vCPUs (AMD EPYC).", "r²SCAN single point, 2 runs (24 atoms): 22 s (96 k-points, light settings) and 34 s (32 k-points, spin-polarised) on 4 vCPUs (Intel Xeon).", "r²SCAN single point, 3 runs (24 atoms): from 12 s (96 k-points, spin-polarised, light settings) to 21 s (256 k-points) on 16 vCPUs (Intel Xeon), summing to 46 s.", "r²SCAN relaxation, 2 runs (24 atoms): 15 s (96 k-points, 5 steps) and 24 s (256 k-points, 4 steps) on 16 vCPUs (Intel Xeon).", "r²SCAN single point with band energies (24 atoms, 160 k-points, bands at 81 k-points): 24 s on 16 vCPUs (Intel Xeon).", "Together these used 33 vCPU-minutes."]}}